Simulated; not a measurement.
{"formula": "Be", "space_group": "P6_3/mmc", "property": "relaxed structure and ground state", "method": {"name": "r²SCAN0", "program": "dft", "in_general": "The crystal is relaxed with density functional theory in a plane-wave PAW code, using r²SCAN0, a hybrid of r²SCAN with a quarter of exact exchange, with spin. DFT starts from a learned potential's guess (PET-MAD or PET-OMat) where that lies near the starting structure, and from the starting structure too where the guess goes far. A few collinear magnetic orders are tried wherever a moment survives, and the relaxation keeps the starting symmetry unless such an order lowers it. All this is at 0 K, for perfectly ordered crystals, without zero-point energy, spin–orbit coupling, a Hubbard U or long-range dispersion forces. Here r²SCAN relaxes each crystal first and searches its magnetic orders. r²SCAN0 then relaxes it again on a coarser k-mesh, and its energy is corrected to the usual mesh by the change that r²SCAN shows between the two. In HSE06, where we tested it, that leaves an error of about 2 meV per atom in an insulator, and up to 20 in a metal. Where both functionals give a crystal no moments and a gap of over 0.15 eV, and r²SCAN shows that the coarser mesh displaces its structure, that is corrected in the same way."}, "notes": ["r²SCAN0 began from r²SCAN's result, and ran on a coarser k-mesh. Its energy is corrected to the usual mesh by the change that r²SCAN shows between the two, which in a metal leaves it uncertain by 5 to 20 meV per atom."], "values": {"volume_Å3_per_atom": 7.89, "density_g_per_cm3": 1.9, "formation_energy_eV_per_atom": 0.0, "band_gap_eV": 0.0, "magnetic_order": "none"}, "structure": {"cell": {"a": 2.264, "c": 3.554}, "sites": [["Be", "2c", "1/3", "2/3", 0.25]], "relaxed_in": "r²SCAN0", "starting_structure": "a measured one from the Crystallography Open Database", "before_relaxation": {"space_group": "P6_3/mmc", "cell": {"a": 2.285, "c": 3.584}, "sites": [["Be", "2c", "1/3", "2/3", 0.25]]}}, "measured": ["Measured at an unlisted temperature: a = 2.285 Å and c = 3.584 Å (Acta Crystallographica, Section B 40, 169, 1984; COD 9017314). The relaxed volume is 2.6% smaller."], "notes_on_the_results": {"notes": ["Relaxed Be: space group P6_3/mmc, 2 atoms in the primitive cell, 7.89 Å³ per atom, 1.90 g/cm³", "Neighbours: Be has 12 Be (6 at 2.21 and 6 at 2.26 Å) [anticuboctahedron].", "Formation energy: 0.000 eV per atom, from hcp Be (space group P6_3/mmc).", "Magnetism: no moments.", "r²SCAN had relaxed the crystal to 7.90 Å³ per atom.", "Band gap (r²SCAN0): none, so it is a metal."]}, "run_times": {"this_calculation": ["r²SCAN single point, 3 runs (2 atoms): from 2 s (700 k-points, spin-polarised) to 3 s (15,979 k-points) on 4 vCPUs, summing to 7 s.", "r²SCAN relaxation (2 atoms, 6,776 k-points, 5 steps): 5 s on 4 vCPUs (Intel Xeon 6975P-C).", "r²SCAN relaxation (2 atoms, 15,979 k-points, 4 steps): 8 s on one H100 GPU.", "r²SCAN0 relaxation (2 atoms, 3,179 k-points, 4 steps): 86 s on 16 vCPUs (Intel Xeon).", "Together these used 24 vCPU-minutes and 8 s of an H100."]}}